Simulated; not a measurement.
{"formula": "CdZnO2", "space_group": "P-4m2", "property": "lattice thermal conductivity", "of": {"temperature_K": 300}, "method": {"name": "the phonons' Boltzmann equation with three-phonon, four-phonon and isotope scattering, and wave-like tunnelling between branches, on forces from r²SCAN", "program": "The DFT code, phono3py 4.13 and FourPhonon 1.3, with our own scripts for the force constants", "known_error": "In our test of r²SCAN near 300 K on 44 crystals that are bonded in three dimensions, it lay typically 13% above single crystals' measured values and 50% above polycrystals', and one in ten was off by a factor of 2."}, "notes": ["Cd and Zn are ordered here on sites with like surroundings, over which a real sample may mix them at random. The conductivity is the ordered model's. Scattering by disorder is left out, so the disordered alloy's may be several times lower, above all where it mixes unlike masses.", "The conductivity is a mean over directions, for the perfect lattice as it is at 0 K, whether or not that survives to this temperature.", "The force constants were fitted to the forces in 128 randomly displaced supercells, with Born charges found by perturbation theory with r²SCAN.", "The strongest bonds set the cubic forces' share, which says little of a loosely held atom.", "The carriers' medians are weighted by the heat that each mode carries, and that of the free path needn't be the product of the other two. These medians follow whichever modes still carry the heat, so more scattering can raise them.", "Branches are counted from the lowest at each wavevector.", "The phonons' mesh has 3,757 wavevectors, and a listed mode's share of the heat is that of all its equivalent wavevectors together. The modes nearest Γ also stand for the longer waves that the mesh misses, so their shares, and those of the lowest frequencies, depend on the mesh.", "Tunnelling between branches is in the conductivity, and is left out of the shares of the heat and of the medians.", "The grains' walls are taken to scatter every phonon. The values by axis within one grain include tunnelling.", "Wavevectors q are in the reciprocal axes of the conventional cell.", "The remaining notes are on the crystal's structure and ground state.", "The gap of an oxide of Zn, Cd, In or tetravalent Sn in r²SCAN is often half the real one."], "caution": "The crystal's structure or ground state is in some doubt; see the notes after the results.", "structure": {"cell": {"a": 3.363, "c": 4.9}, "sites": [["Cd", "1a", 0, 0, 0], ["Zn", "1c", 0.5, 0.5, 0.5], ["O", "2g", 0, 0.5, 0.2851]], "relaxed_in": "r²SCAN", "starting_structure": "a calculated one from the Alexandria database"}, "values": {"conductivity_W_per_m_K": 16, "conductivity_by_axis_W_per_m_K": {"a": 19, "b": 19, "c": 12}, "isotopically_pure_conductivity_W_per_m_K": 17, "conductivity_in_100_nm_grains_W_per_m_K": 10, "conductivity_by_axis_within_one_100_nm_grain_W_per_m_K": {"a": 12, "b": 12, "c": 7.0}, "frequency_below_which_heat_is_carried_in_100_nm_grains_cm-1": {"50%": 78, "90%": 164}, "percent_of_heat_by_the_lowest_three_branches_in_100_nm_grains": 68, "lattice_thermal_diffusivity_mm2_per_s": 6.6, "isochoric_heat_capacity_MJ_per_m3_K": 2.48, "heat_carriers": {"median_free_path_nm": 42, "median_speed_km_per_s": 2.3, "median_lifetime_ps": 18, "percent_of_heat_capacity_that_carries_half_the_heat": 3.3}, "frequency_below_which_heat_is_carried_cm-1": {"50%": 64, "90%": 136}, "percent_of_heat_by_frequency_cm-1": {"0 to 20": 5, "20 to 40": 17, "40 to 60": 23, "60 to 80": 20, "80 to 100": 13, "100 to 120": 7, "120 to 140": 5, "140 to 160": 2, "160 to 180": 2, "180 to 200": 1, "over 200": 4}, "percent_of_heat_by_branch": {"1": 19, "2": 35, "3": 24, "4": 11, "5": 8, "6": 1, "7 to 12": 2}, "modes_that_carry_the_most_heat": [{"branch": 3, "at": "q = (1/17, 0, 0)", "equivalent_wavevectors": 4, "frequency_cm-1": 30, "speed_km_per_s": 5.1, "lifetime_ps": 130, "percent_of_heat": 3.4}, {"branch": 3, "at": "q = (1/17, 0, 1/13)", "equivalent_wavevectors": 8, "frequency_cm-1": 44, "speed_km_per_s": 5.4, "lifetime_ps": 67, "percent_of_heat": 3.2}, {"branch": 2, "at": "q = (1/17, 0, 0)", "equivalent_wavevectors": 4, "frequency_cm-1": 17, "speed_km_per_s": 2.9, "lifetime_ps": 280, "percent_of_heat": 2.4}, {"branch": 3, "at": "q = (1/17, 1/17, 1/13)", "equivalent_wavevectors": 8, "frequency_cm-1": 47, "speed_km_per_s": 4.7, "lifetime_ps": 47, "percent_of_heat": 1.6}, {"branch": 2, "at": "q = (2/17, 1/17, 1/13)", "equivalent_wavevectors": 16, "frequency_cm-1": 33, "speed_km_per_s": 3.3, "lifetime_ps": 47, "percent_of_heat": 1.3}, {"branch": 3, "at": "q = (0, 0, 1/13)", "equivalent_wavevectors": 2, "frequency_cm-1": 26, "speed_km_per_s": 5.0, "lifetime_ps": 120, "percent_of_heat": 1.2}, {"branch": 2, "at": "q = (1/17, 1/17, 0)", "equivalent_wavevectors": 4, "frequency_cm-1": 22, "speed_km_per_s": 2.6, "lifetime_ps": 220, "percent_of_heat": 1.2}, {"branch": 3, "at": "q = (2/17, 1/17, 1/13)", "equivalent_wavevectors": 16, "frequency_cm-1": 69, "speed_km_per_s": 4.5, "lifetime_ps": 24, "percent_of_heat": 1.2}], "heat_capacity_weighted_anharmonic_linewidth_percent_of_frequency": 1.1, "cubic_forces_at_classical_thermal_displacements_percent_of_harmonic": 23, "four_phonon_percent_of_heat_carrying_phonons_scattering": 14, "tunnelling_percent_of_conductivity": 1}, "ground_state": {"method": "r²SCAN", "program": "dft", "energy_above_hull_meV_per_atom": 74, "magnetic_order": "none"}, "notes_on_the_results": {"notes": ["The conductivity would be 19% higher without four-phonon scattering, and 8% lower in the relaxation-time approximation.", "Our own correction for the longest sound waves, which phono3py's mesh samples poorly, gives 7% of the conductivity.", "By the fitted force constants, the lowest optical mode at Γ is 97 cm⁻¹, moving the atoms mostly perpendicular to c, with 51% of its kinetic energy on Zn, 39% on Cd and 10% on O; and the lowest mode of the waves that double the cell, at R, is 50 cm⁻¹, moving the atoms mostly perpendicular to c, with 92% of its kinetic energy on Cd. A mode can be low because its atoms are heavy, so these shares needn't show which atom is held most loosely.", "A separate calculation of its harmonic spectrum, by frozen waves, found no imaginary mode at its own wavevectors.", "The remaining notes are on the crystal's structure and ground state.", "Another structure of this formula, one from Alexandria in space group Pna2_1, lies 33 meV per atom below the crystal."]}, "run_times": {"this_property": ["Drawing of randomly displaced supercells: 2 s on 4 vCPUs (Intel Xeon).", "r²SCAN single point, 130 runs: from 6 s (20 atoms, 72 k-points) to 43 s (32 atoms, 75 k-points) on 16 vCPUs (AMD EPYC), summing to 32 min.", "r²SCAN single point, 2 runs (16 atoms, 4×4×4 k-mesh): 16 to 17 s each on 4 vCPUs (AMD EPYC).", "r²SCAN DFPT permittivity and Born charges with their ground state (4 atoms, 640 k-points, further k-points of its own for the field's response): 57 s on 4 vCPUs (AMD EPYC).", "phono3py and FourPhonon, phonon Boltzmann transport with three-phonon scattering and randomly sampled four-phonon processes, after a fit of force constants to given forces (4 atoms, 3,757 three-phonon q-points): 2.7 min on 16 vCPUs (AMD EPYC).", "Together these used 9.3 vCPU-hours."]}}